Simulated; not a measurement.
{"formula": "NbPdAuZn", "space_group": "P4mm", "property": "plasma frequency and Fermi velocity", "method": {"name": "r²SCAN", "program": "The DFT code and BoltzTraP2 26.3.1", "known_error": "In our tests on 28 metals, its plasma frequencies missed the measured ones by 13% in the median and were mostly too high, most of all in the magnets Fe and FeSn, at 1.7 and 2.6 times the measured."}, "notes": ["BoltzTraP2 interpolated the bands from 760 irreducible k-points. The sums over the Fermi surface are at 300 K, without spin–orbit coupling. The plasma frequency is Drude's, unscreened. All electrons are taken to have one mean free path λ, which isn't calculated. Correlations that make electrons heavier are left out."], "structure": {"cell": {"a": 2.867, "c": 7.654}, "sites": [["Nb", "1a", 0, 0, 0], ["Pd", "1b", 0.5, 0.5, 0.2598], ["Au", "1b", 0.5, 0.5, 0.7246], ["Zn", "1a", 0, 0, 0.4794]], "relaxed_in": "r²SCAN", "starting_structure": "a calculated one from the Alexandria database"}, "values": {"plasma_frequency_eV": 5.48, "rms_fermi_velocity_1e5_m_per_s": 6.11, "resistivity_times_mean_free_path_1e-16_ohm_m2": 10.6, "lowest_plasma_frequency_eV": 3.85, "highest_plasma_frequency_eV": 6.13, "resistivity_times_mean_free_path_along_best_axis_1e-16_ohm_m2": 8.78, "resistivity_times_mean_free_path_along_worst_axis_1e-16_ohm_m2": 18.5}, "ground_state": {"method": "r²SCAN", "program": "dft", "energy_above_hull_meV_per_atom": 67, "magnetic_order": "none"}, "notes_on_the_results": {"notes": ["The plasma frequency is 6.13 eV in the ab plane and 3.85 along c, with a root mean square of 5.48. On their own k-mesh, these sums have 0.48 states per eV and atom at the Fermi level.", "The resistivity times λ is 8.78 × 10⁻¹⁶ Ω m² in the ab plane and 18.5 along c, with a harmonic mean of 10.6."]}, "run_times": {"this_property": ["r²SCAN single point with band energies, 5 runs (4 atoms, 726 k-points): from 14 s (bands at 126 k-points) to 22 s (bands at 760 k-points) on 4 vCPUs (AMD EPYC), summing to 94 s.", "BoltzTraP2, band interpolation and Boltzmann transport, 3 runs (4 atoms, 5 bands): from 16 s (126 irreducible k-points) to 19 s (760 irreducible k-points) on 4 vCPUs (AMD EPYC), summing to 51 s.", "Together these used 9.7 vCPU-minutes."]}}